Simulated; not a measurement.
{"formula": "NaV2O5", "space_group": "Pmmn", "property": "relaxed structure and ground state", "method": {"name": "B3LYP", "program": "dft", "in_general": "The crystal is relaxed with density functional theory in a plane-wave PAW code, using B3LYP, a hybrid functional that was fitted to molecules, with a fifth of exact exchange, with spin. DFT starts from a learned potential's guess (PET-MAD or PET-OMat) where that lies near the starting structure, and from the starting structure too where the guess goes far. A few collinear magnetic orders are tried wherever a moment survives, and the relaxation keeps the starting symmetry unless such an order lowers it. All this is at 0 K, for perfectly ordered crystals, without zero-point energy, spin–orbit coupling, a Hubbard U or long-range dispersion forces. Here r²SCAN relaxes each crystal first and searches its magnetic orders. B3LYP then relaxes it again on a coarser k-mesh, and its energy is corrected to the usual mesh by the change that r²SCAN shows between the two. In HSE06, where we tested it, that leaves an error of about 2 meV per atom in an insulator, and up to 20 in a metal. Where both functionals give a crystal no moments and a gap of over 0.15 eV, and r²SCAN shows that the coarser mesh displaces its structure, that is corrected in the same way."}, "structure": {"origin_choice": 2, "cell": {"a": 3.599, "b": 11.322, "c": 5.078}, "sites": [["Na", "2a", 0.25, 0.25, 0.1276], ["V", "4e", 0.25, 0.6007, 0.4034], ["O", "2b", 0.25, 0.75, 0.534], ["O", "4e", 0.25, 0.0716, 0.4815], ["O", "4e", 0.25, 0.6205, 0.0914]], "relaxed_in": "B3LYP", "starting_structure": "a measured one from the Crystallography Open Database", "before_relaxation": {"space_group": "Pmmn", "origin_choice": 2, "cell": {"a": 3.61, "b": 11.311, "c": 4.8}, "sites": [["Na", "2a", 0.25, 0.25, 0.1408], ["V", "4e", 0.25, 0.5979, 0.3922], ["O", "2b", 0.25, 0.75, 0.5195], ["O", "4e", 0.25, 0.073, 0.4877], ["O", "4e", 0.25, 0.6145, 0.058]]}}, "values": {"volume_Å3_per_atom": 12.93, "density_g_per_cm3": 3.29, "band_gap_eV": 1.91, "least_direct_gap_eV": 1.91, "magnetic_order": "antiferromagnetic", "net_spin_moment_μB_per_formula_unit": 0.0, "largest_atomic_spin_moment_μB": 0.38}, "measured": ["Measured at 295 K: a = 3.610 Å, b = 11.311 Å and c = 4.800 Å (Meetsma et al., Acta Crystallographica C, 1998; COD 2007864). The relaxed volume is 5.6% larger. In the measured cell, the relaxed fractional coordinates put every atom within 0.18 Å of its measured place."], "notes_on_the_results": {"notes": ["Relaxed NaV₂O₅: space group Pmmn, 16 atoms in the primitive cell, 12.93 Å³ per atom, 3.29 g/cm³", "Neighbours: Na has 8 O (2 at 2.49, 4 at 2.57 and 2 at 2.70 Å). V has 5 O (1 at 1.60 and 4 at 1.82 to 1.99 Å) [VO₅ square pyramid]. O1 has 2 V at 1.82 Å (137° apart) and 2 Na at 2.49 Å. O2 has 3 V (2 at 1.92 and 1 at 1.99 Å) and 1 Na at 2.70 Å. O3 has 1 V at 1.60 Å and 2 Na at 2.57 Å. The shortest V–V distance is 3.07 Å, Na–V 3.43 Å and Na–Na 3.60 Å.", "Formation energy: −2.629 eV per atom, from bcc Na (space group Im-3m), bcc V (space group Im-3m) and O₂ molecules.", "Magnetism: antiferromagnetic, with no net moment. Spins are opposed in half of the V–V pairs at 3.07 Å and in none at 3.38 Å. The spins form (101) layers 0.9 to 2.0 Å apart, two up and two down. The moments within atomic spheres, whose radii are about 0.4 of each atom's shortest bond and so grow with it, are V ±0.38, O1 ±0.12, O3 ±0.05 μB. r²SCAN searched the magnetic orders from 14 collinear starts, and its best with opposed spins was then relaxed in B3LYP, as were parallel spins. In B3LYP it lies 8.9 meV per V below them. In r²SCAN itself, the best order with opposed spins lies 12.4 meV per V below parallel spins.", "r²SCAN had relaxed the crystal to 12.13 Å³ per atom.", "Band gap (B3LYP): 1.91 eV, direct. That is in the zone of the magnetic cell, which is twice as large as the crystal's primitive cell and folds its bands. On this structure r²SCAN's gap is 0.84 eV, and its least direct gap is 0.86 eV."]}, "run_times": {"this_calculation": ["r²SCAN single point, 13 runs: from 5 s (16 atoms, 64 k-points, light settings) to 65 s (32 atoms, 18 k-points, spin-polarised) on 4 vCPUs, summing to 5.7 min.", "r²SCAN single point, 10 runs (spin-polarised): from 9 s (32 atoms, 32 k-points, light settings) to 57 s (32 atoms, 108 k-points) on 16 vCPUs (AMD EPYC), summing to 3.6 min.", "r²SCAN relaxation, 2 runs (spin-polarised): 63 s (32 atoms, 48 k-points, 5 steps) and 89 s (16 atoms, 100 k-points, 10 steps) on 16 vCPUs (AMD EPYC).", "B3LYP single point, 5 runs (spin-polarised): from 1.7 min (16 atoms, 36 k-points) to 6.1 min (32 atoms, 18 k-points) on 16 vCPUs, summing to 18 min.", "PBEsol+U single point, 2 runs (spin-polarised): 6 s (16 atoms, 18 k-points) and 18 s (32 atoms, 8 k-points) on 4 vCPUs (AMD EPYC).", "B3LYP relaxation, 2 runs (spin-polarised, 6 steps): 7.4 min (16 atoms, 36 k-points) and 48 min (32 atoms, 18 k-points) on 16 vCPUs.", "r²SCAN single point with band energies, 2 runs (32 atoms, 108 k-points, spin-polarised): 42 s (bands at 31 k-points) and 73 s (bands at 114 k-points) on 16 vCPUs (AMD EPYC).", "B3LYP single point with band energies (32 atoms, 18 k-points, bands at 2 k-points, spin-polarised): 5.8 min on 16 vCPUs (AMD EPYC).", "Together these used 24 vCPU-hours."]}}